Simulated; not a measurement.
{"formula": "Na2IrO3", "space_group": "C2/m", "property": "relaxed structure and ground state", "method": {"name": "LAK", "program": "VASP 6.6.1", "in_general": "The crystal is relaxed with density functional theory in VASP, a plane-wave PAW code, using LAK, a meta-GGA functional, with spin. DFT starts from a learned potential's guess (PET-MAD or PET-OMat) where that lies near the starting structure, and from the starting structure too where the guess goes far. A few collinear magnetic orders are tried wherever a moment survives, and the relaxation keeps the starting symmetry unless such an order lowers it. All this is at 0 K, for perfectly ordered crystals, without zero-point energy, spin–orbit coupling, a Hubbard U or long-range dispersion forces. VASP gives the energies, forces and stresses, and our own optimiser moves the atoms and the cell, with the stress corrected for the finite cutoff."}, "caution": "Some of these results are doubtful; see the notes after them.", "structure": {"cell": {"a": 5.54, "b": 9.373, "c": 5.555, "beta": 109.62}, "sites": [["Na", "2a", 0, 0, 0], ["Na", "2d", 0, 0.5, 0.5], ["Na", "4g", 0, 0.3424, 0], ["Ir", "4h", 0, 0.1697, 0.5], ["O", "4i", 0.2118, 0, 0.7118], ["O", "8j", 0.2527, 0.1848, 0.2912]], "relaxed_in": "LAK", "starting_structure": "a calculated one from the Materials Project", "before_relaxation": {"space_group": "C2/m", "cell": {"a": 5.477, "b": 9.47, "c": 5.533, "beta": 109.67}, "sites": [["Na", "2a", 0, 0, 0], ["Na", "2d", 0, 0.5, 0.5], ["Na", "4g", 0, 0.3405, 0], ["Ir", "4h", 0, 0.1669, 0.5], ["O", "4i", 0.204, 0, 0.709], ["O", "8j", 0.2453, 0.1843, 0.2928]]}}, "values": {"volume_Å3_per_atom": 11.32, "density_g_per_cm3": 7.0, "formation_energy_eV_per_atom": -1.475, "band_gap_eV": 0.12, "least_direct_gap_eV": 0.12, "magnetic_order": "ferromagnetic", "net_spin_moment_μB_per_formula_unit": 1.0, "largest_atomic_spin_moment_μB": 0.51}, "notes_on_the_results": {"notes": ["Relaxed Na₂IrO₃: space group C2/m, 12 atoms in the primitive cell, 11.32 Å³ per atom, 7.00 g/cm³", "Neighbours: Na1 has 6 O (2 at 2.28 and 4 at 2.46 Å) [NaO₆ octahedron, angles 81 to 99°]. Na2 has 6 O (4 at 2.27 and 2 at 2.28 Å) [NaO₆ octahedron, angles 81 to 99°]. Na3 has 6 O (2 at 2.29, 2 at 2.36 and 2 at 2.46 Å) [NaO₆ octahedron, angles 79 to 103°]. Ir has 6 O (2 at 2.00, 2 at 2.09 and 2 at 2.10 Å) [IrO₆ octahedron, angles 80 to 95°]. O1 has 2 Ir at 2.09 Å and 4 Na (2 at 2.28 and 2 at 2.36 Å). O2 has 2 Ir at 2.00 and 2.10 Å and 4 Na (1 at 2.27, 1 at 2.29 and 2 at 2.46 Å). The shortest Na–Na distance is 2.95 Å, Na–Ir 3.10 Å and Ir–Ir 3.15 Å.", "Formation energy: −1.475 eV per atom, from bcc Na (space group Im-3m), fcc Ir (space group Fm-3m) and O₂ molecules.", "Magnetism: undecided, since an order that lay near or below parallel spins in rougher runs has no final run on this structure. The results here are for the lowest that has one, which is ferromagnetic, with a net moment of 1.00 μB per formula unit (μ₀M = 0.172 T). The moments within atomic spheres, whose radii are about 0.4 of each atom's shortest bond and so grow with it, are Ir 0.51, O1 0.04, O2 0.12 μB.", "This is the lowest state found from 14 collinear starts. On the structure to which parallel spins first relaxed, rougher runs with fewer k-points give the states these energies in meV per Ir, by the share of Ir–Ir pairs that are opposed: none at 3.17 Å and all at 5.52 Å, −3.6; parallel, 0; 1/3 at 3.17 Å and 3/4 at 5.52 Å, +23; 1/3 at 3.17 Å and all at 5.52 Å, +37; all at 3.17 Å and none at 5.52 Å, +59. With each relaxed and with the full k-points, the best other state (2/3 at 3.17 Å and half at 5.52 Å) lies 13.8 meV per Ir higher. The list leaves out further states, from +38 up.", "Parallel spins gain 28 meV per Ir by a distortion that changes the crystal's symmetry, to which an opposed order led.", "Another order, which lay 3.6 meV per Ir below parallel spins in the rougher runs, has no final run on this state's structure. So their lead may be smaller, and none is counted.", "Band gap (LAK): 0.12 eV, direct, at the zone-boundary point k = (0, 1, 0). Both edges belong to the minority spin. Here k is in the reciprocal axes of the conventional cell."], "on_the_method": {"caveats": ["Another order, which lay 3.6 meV per Ir below parallel spins in the rougher runs, has no final run on this state's structure. So their lead may be smaller, and none is counted."]}}, "run_times": {"this_calculation": ["VASP, LAK single point, 8 runs (12 atoms, light settings): from 2.8 min (96 k-points) to 11 min (144 k-points, spin-polarised) on 4 vCPUs, summing to 58 min.", "VASP, LAK single point, 21 runs (spin-polarised): from 5.0 min (12 atoms, 192 k-points) to 36 min (48 atoms, 36 k-points, light settings) on 16 vCPUs, summing to 3.7 h.", "The learned potential PET-OMat, finite-difference Hessian to precondition DFT's relaxation, 5 runs: from 9 s (12 atoms) to 13 s (24 atoms) on 4 vCPUs (AMD EPYC), summing to 58 s.", "VASP, LAK relaxation, 3 runs (spin-polarised): from 18 min (12 atoms, 84 k-points, 4 steps) to 40 min (24 atoms, 45 k-points, 5 steps) on 16 vCPUs (AMD EPYC), summing to 77 min.", "VASP, LAK relaxation, 2 runs (24 atoms, spin-polarised): 26 min (50 k-points, 4 steps) and 30 min (90 k-points, 5 steps) on 32 vCPUs (AMD EPYC).", "VASP, LAK single point with band energies (12 atoms, 180 k-points, bands at 532 k-points, spin-polarised): 41 min on 16 vCPUs (AMD EPYC).", "Together these used 125 vCPU-hours."]}}